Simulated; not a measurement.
{"formula": "MgMoO4", "space_group": "C2/m", "property": "Seebeck coefficient against doping and temperature", "of": {"carriers": "electrons"}, "method": {"name": "Boltzmann equation at a constant relaxation time, on HSE06's bands with spin–orbit coupling, as our own script fitted them to its levels and r²SCAN's", "program": "The DFT code and BoltzTraP2 26.3.1"}, "notes": ["BoltzTraP2 interpolated the bands from 62 k-points that symmetry leaves distinct, and misses further points near the edges by about 2 meV.", "Each mass is that of one parabolic band with as many electrons and the same conductivity or Seebeck coefficient.", "The values without an axis are for grains of all orientations side by side. In so low a symmetry the axes are the conductivity's principal ones, which are found anew at each doping and temperature.", "While one sign of carrier conducts, the coefficient depends on how the relaxation time changes with energy, and not on its length. The second set of values has scattering in proportion to the density of states, which in doped crystals missed measurements by more, nearly always falling short, and sometimes had the wrong sign.", "Doping only moves the Fermi level in the static crystal's bands, which is crude at 10²¹ per cm³. Phonon drag and polarons are left out, and whether the crystal can be so doped or so heated isn't calculated.", "The remaining notes are on the crystal's structure and ground state.", "In a wide-gap oxide of Ti, V, Nb, Ta, Mo or W, the gap in r²SCAN is typically 0 to 15% below the measured edge of absorption, by our tests."], "caution": "Some of these results are doubtful; see the notes after them.", "values": {"net_doping_per_cm3": [1e+18, 1e+19, 1e+20, 1e+21], "seebeck_coefficient_microvolt_per_K": {"300 K": [-659, -461, -267, -100], "600 K": [-753, -555, -358, -170], "900 K": [-805, -607, -409, -215]}, "seebeck_coefficient_with_scattering_by_density_of_states_microvolt_per_K": {"300 K": [-595, -397, -203, -29], "600 K": [-687, -488, -291, -101], "900 K": [-745, -546, -348, -155]}, "seebeck_coefficient_by_axis_microvolt_per_K": {"best conducting": {"300 K": [-645, -447, -252, -123], "600 K": [-772, -574, -376, -185], "900 K": [-813, -615, -417, -220]}, "second": {"300 K": [-683, -485, -291, -77], "600 K": [-730, -532, -334, -145], "900 K": [-786, -588, -390, -198]}, "third": {"300 K": [-642, -444, -249, -86], "600 K": [-750, -552, -356, -175], "900 K": [-818, -619, -422, -233]}}, "conductivity_over_relaxation_time_1e18_per_ohm_m_s": {"300 K": [0.0071, 0.071, 0.69, 5.2], "600 K": [0.0041, 0.041, 0.4, 3.4], "900 K": [0.0027, 0.027, 0.27, 2.4]}, "conductivity_over_relaxation_time_by_axis_1e18_per_ohm_m_s": {"best conducting": {"300 K": [0.0093, 0.092, 0.89, 7.4], "600 K": [0.0057, 0.057, 0.57, 5.0], "900 K": [0.004, 0.04, 0.4, 3.6]}, "second": {"300 K": [0.0081, 0.081, 0.81, 6.0], "600 K": [0.0046, 0.046, 0.45, 3.4], "900 K": [0.0027, 0.027, 0.27, 2.3]}, "third": {"300 K": [0.0039, 0.038, 0.37, 2.4], "600 K": [0.002, 0.02, 0.2, 1.6], "900 K": [0.0014, 0.014, 0.14, 1.2]}}, "fermi_level_above_the_conduction_band_bottom_eV": {"300 K": [-0.14, -0.08, -0.01, 0.07], "600 K": [-0.35, -0.23, -0.11, 0.03], "900 K": [-0.58, -0.4, -0.22, -0.04]}, "conductivity_mass_in_electron_masses": {"300 K": [4.0, 4.0, 4.1, 5.4], "600 K": [6.8, 6.8, 7.0, 8.4], "900 K": [10, 10, 11, 12]}, "seebeck_mass_in_electron_masses": {"300 K": [3.6, 3.6, 3.6, 3.6], "600 K": [3.7, 3.7, 3.7, 3.7], "900 K": [3.7, 3.7, 3.7, 3.6]}, "highest_power_factor_over_relaxation_time_1e10_W_per_m_K2_s": {"300 K": 6.4, "600 K": 9.8, "900 K": 11}, "doping_at_that_power_factor_per_cm3": {"300 K": 4e+20, "600 K": 8e+20, "900 K": 1e+21}, "seebeck_coefficient_at_that_power_factor_microvolt_per_K": {"300 K": -163, "600 K": -184, "900 K": -215}, "gap_of_these_bands_eV": 5.2}, "structure": {"cell": {"a": 10.289, "b": 9.276, "c": 7.042, "beta": 107.12}, "sites": [["Mg", "4g", 0, 0.1793, 0], ["Mg", "4i", 0.201, 0, 0.3579], ["Mo", "4h", 0, 0.2496, 0.5], ["Mo", "4i", 0.2697, 0, 0.905], ["O", "4i", 0.1407, 0, 0.0392], ["O", "4i", 0.1995, 0, 0.6453], ["O", "8j", 0.0417, 0.1527, 0.3037], ["O", "8j", 0.1343, 0.3441, 0.0282], ["O", "8j", 0.1419, 0.3555, 0.6084]], "relaxed_in": "r²SCAN", "starting_structure": "a measured one from the Crystallography Open Database"}, "ground_state": {"method": "r²SCAN", "program": "dft", "energy_above_hull_meV_per_atom": 0, "magnetic_order": "none"}, "notes_on_the_results": {"notes": ["The bands are r²SCAN's, corrected by a fit to HSE06's own levels at 36 k-points. Near the edges the fit misses a point that is left out of it by about 3 meV, on average.", "The bands have a gap of 5.20 eV, against a gap of 4.11 eV in r²SCAN with spin–orbit coupling.", "Within 0.3 eV of their bottom, the conduction bands have minima at Γ (one valley), at a point near k = (0.33, 0, 0.4) (2 valleys, 0.14 eV higher), at the zone-boundary point k = (1, 0, −0.5) (one valley, 0.21 eV higher) and at the zone-boundary point k = (1, 0, −0.5) (one valley, 0.24 eV higher). Here k is in the reciprocal axes of the conventional cell. Valleys with a barrier of under 15 meV between them count as one.", "The highest power factor is sought among the dopings of 10¹⁷ to 10²¹ per cm³ that give the coefficient the carriers' own sign, and leave the Fermi level within 0.5 eV of the gap. At 900 K it is still rising at one of those limits."], "on_the_method": {"known_error": "In our only tests with gaps over 1 eV in r²SCAN, on three oxides and TiCoSb, whose gaps reach 2.2 eV, it fell short of all 14 measured coefficients, typically by a third."}}, "run_times": {"this_property": ["r²SCAN+SOC single point with band energies, 3 runs (24 atoms, 36 k-points): from 17 s (bands at 6 k-points) to 44 s (bands at 63 k-points) on 16 vCPUs (AMD EPYC), summing to 89 s.", "Gaussian-process model of a hybrid's correction to the bands, 3 runs: 2 s each on 4 vCPUs (AMD EPYC), summing to 6 s.", "HSE06+SOC single point with band energies, 3 runs (24 atoms, 12 k-points, light settings): from 81 s (bands at 9 k-points) to 2.4 min (bands at 12 k-points) on 32 vCPUs (AMD EPYC), summing to 5.7 min.", "BoltzTraP2, band interpolation and Boltzmann transport (24 atoms, 22 bands, 62 irreducible k-points): 7 s on 4 vCPUs (AMD EPYC).", "BoltzTraP2, band interpolation and search for valleys (24 atoms, 22 bands, 62 irreducible k-points): 3 s on 4 vCPUs (AMD EPYC).", "Together these used 3.4 vCPU-hours."]}}